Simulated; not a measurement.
{"formula": "CuHg2(C2H8N2)2(CN)4Cl2", "space_group": "P-1", "property": "a calculation that gave no result", "of": {"calculation": "magnetocrystalline anisotropy", "settings": {"functional": "r2SCAN", "self-consistent": false}}, "method": {"name": "magnetocrystalline anisotropy, for the crystal as relaxed in r²SCAN+rVV10", "program": "dft"}, "notes": ["The remaining notes are on the crystal's structure and ground state.", "Without a U, the gap in r²SCAN+rVV10 of a compound with moments on an open d shell can be several times too narrow.", "r²SCAN+rVV10 can choose the wrong magnetic order, or give one to a crystal that really has none."], "caution": "The crystal's structure or ground state is in some doubt; see the notes after the results.", "structure": {"cell": {"a": 6.135, "b": 7.853, "c": 9.955, "alpha": 71.36, "beta": 86.17, "gamma": 71.36}, "sites": [["Cu", "1a", 0, 0, 0], ["Hg", "2i", 0.3252, 0.2868, 0.5362], ["C", "2i", 0.0828, 0.8414, 0.7781], ["C", "2i", 0.1764, 0.6754, 0.9097], ["C", "2i", 0.3136, 0.2213, 0.7519], ["C", "2i", 0.3451, 0.2918, 0.3294], ["N", "2i", 0.1067, 0.0192, 0.1773], ["N", "2i", 0.2445, 0.749, 0.0142], ["N", "2i", 0.2963, 0.1852, 0.8737], ["N", "2i", 0.3505, 0.3023, 0.2105], ["H", "2i", 0.0274, 0.7977, 0.6963], ["H", "2i", 0.0394, 0.6166, 0.9549], ["H", "2i", 0.1578, 0.8945, 0.2589], ["H", "2i", 0.2144, 0.9077, 0.7343], ["H", "2i", 0.2439, 0.0687, 0.153], ["H", "2i", 0.2645, 0.6523, 0.1128], ["H", "2i", 0.3188, 0.5645, 0.8869], ["H", "2i", 0.3995, 0.7712, -0.0101], ["Cl", "2i", 0.191, 0.6756, 0.4713]], "relaxed_in": "r²SCAN+rVV10", "starting_structure": "a measured one from the Crystallography Open Database"}, "ground_state": {"method": "r²SCAN+rVV10", "program": "dft", "energy_above_hull_meV_per_atom": 236, "magnetic_order": "ferromagnetic", "kind_of_order_is_decided_in_this_method": false}, "notes_on_the_results": {"notes": ["The anisotropy is not settled, since second variation couldn't be solved, and self-consistent runs alone aren't made for an order of so low a symmetry. The finest k-mesh has 24 points, with a smearing of 0.05 eV.", "The remaining notes are on the crystal's structure and ground state.", "Its volume ends 6% smaller than in the measured structure from which it began. The calculation leaves out thermal and zero-point expansion.", "The magnetic order is undecided, since the lowest states are too close to rank with confidence.", "The gap depends on the order: in r²SCAN+rVV10 and on the same k-points, another state, with opposed spins and no net moment, has a gap that is 0.06 eV wider."]}, "run_times": {"this_calculation": ["r²SCAN single point with force-theorem magnetic anisotropy, stopped by an error (37 atoms, 24 k-points, spin-polarised): 84 s on 16 vCPUs (Intel Xeon).", "r²SCAN single point (37 atoms, 24 k-points, spin-polarised): 30 s on 16 vCPUs (Intel Xeon).", "pymatgen, Ewald sums of magnetic dipoles: 1 s on 4 vCPUs (AMD EPYC).", "Together these used 30 vCPU-minutes."]}}